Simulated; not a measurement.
{"formula": "NaMg2(SeO3)2(OH)", "space_group": "Pnma", "property": "elastic stiffness", "method": {"name": "r²SCAN, from the stresses under strains of about 1% with the atoms relaxed, at 0 K", "program": "dft", "known_error": "In our tests of r²SCAN on semiconductors and insulators without moments, the bulk modulus was typically 6% from the measured one (167 crystals), and the shear modulus 4%, mostly too high (57)."}, "notes": ["The constants are the independent ones, in Voigt's notation, with x along a and y in the plane of a and b.", "The first three moduli are a polycrystal's, as Hill's means of Reuss's and Voigt's bounds, and they give the sound speeds and the Debye temperature. The hydrostatic bulk modulus is a single crystal's, in the limit of zero pressure. The minimum conductivity is Cahill's estimate of what vibrations alone would carry in the same solid fully disordered, at high temperature, and isn't the crystal's.", "An elastically stable crystal can still have unstable vibrations.", "The remaining notes are on the crystal's structure and ground state.", "The gap in r²SCAN is typically 20 to 30% too narrow, by our tests."], "structure": {"cell": {"a": 13.232, "b": 6.049, "c": 8.265}, "sites": [["Na", "4c", 0.2502, 0.25, 0.3737], ["Mg", "4a", 0, 0, 0], ["Mg", "4c", 0.1131, 0.25, 0.7162], ["H", "4c", 0.1599, 0.25, 0.0328], ["Se", "4c", 0.3287, 0.25, 0.7269], ["Se", "4c", 0.4724, 0.25, 0.1199], ["O", "4c", 0.0871, 0.25, 0.47], ["O", "4c", 0.1001, 0.25, 0.9665], ["O", "4c", 0.3927, 0.25, 0.5446], ["O", "8d", 0.0182, 0.5303, 0.7494], ["O", "8d", 0.244, 0.0422, 0.697]], "relaxed_in": "r²SCAN", "starting_structure": "a calculated one from the Materials Project"}, "values": {"bulk_modulus_GPa": 56.3, "shear_modulus_GPa": 24.3, "young_modulus_GPa": 63.6, "poisson_ratio": 0.31, "elastically_stable": true, "elastic_constants_GPa": {"C11": 93.9, "C12": 26.1, "C13": 52.5, "C22": 106, "C23": 26.8, "C33": 96.5, "C44": 24.4, "C55": 36.3, "C66": 10.7}, "density_g_per_cm3": 3.44, "hydrostatic_bulk_modulus_GPa": 56.2, "bulk_modulus_bounds_GPa": [56.2, 56.4], "shear_modulus_bounds_GPa": [21.5, 27.0], "universal_anisotropy_index": 1.3, "bulk_over_shear_modulus": 2.32, "young_moduli_along_x_y_z_GPa": [64.0, 96.7, 65.6], "linear_compressibilities_along_x_y_z_per_TPa": [5.81, 6.64, 5.36], "longitudinal_sound_speed_km_per_s": 5.08, "transverse_sound_speed_km_per_s": 2.66, "mean_sound_speed_km_per_s": 2.97, "debye_temperature_K": 379, "minimum_lattice_thermal_conductivity_W_per_m_K": 1.1}, "ground_state": {"method": "r²SCAN", "program": "dft", "energy_above_hull_meV_per_atom": 0, "magnetic_order": "none"}, "run_times": {"this_property": ["r²SCAN relaxation in a fixed cell for the elastic constants, 7 runs (52 atoms, 36 k-points): from 28 s to 82 s (both of those: 6 steps) on 16 vCPUs, summing to 6.9 min."]}}